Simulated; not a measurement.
{"subject": "Diffusion of one Mg adatom on Au(111)", "series": ["Adatoms on Au(111), in which the adatom changes", "Mg adatoms on metals' close-packed faces, in which the substrate's metal changes"], "substrate": "The cell has Au₆₄ and one adatom, in 11.60 × 11.60 Å at 60°, and is 22.6 Å high. It was cut from the fcc crystal (a = 4.101 Å in r²SCAN+rVV10), with close-packed rows along x, and its lowest 32 atoms are held. The clean slab was relaxed in each semilocal method, also from one random shake, which found nothing lower by over 0.02 eV. No other reconstruction was tried, whatever the real face does.", "method": {"r²SCAN+rVV10": "Plane-wave PAW in the DFT code, with a cutoff of 450 eV (the middle of a smooth one), 3 × 3 k-points centred on Γ, Gaussian smearing of 0.15 eV extrapolated to zero, and a dipole correction. Sites and saddles were run without spin, unless a test of each found a lower magnetic state. Each site and saddle is converged to 0.03 eV/Å on DFT's own forces, and each saddle's DFT curvature along its path is negative or nearly zero, unless a doubt says otherwise. Forces had an SCF tolerance of 1e-6 eV an atom, which is looser than the default. Each energy had the default, and the program's search for lower electronic states.", "PBEsol": "Converged in the same way at its own lattice constant (-0.4%), with a cutoff of 420 eV. Its points began at r²SCAN+rVV10's, and it had no search of its own for other sites or paths.", "RPBE": "Converged in the same way at its own lattice constant (+2.4%), with a cutoff of 420 eV. Its points began at r²SCAN+rVV10's, and it had no search of its own for other sites or paths.", "search": "The learned potential PET-MAD-S v1.6.0, corrected to this case's 22 r²SCAN+rVV10 points, proposed the structures. From 6 unlike places it found 2 sites and traced 1 path between sites, and 4 exchanges with one surface atom, of which DFT followed the lowest if it came within about 0.6 eV of the hops. Every energy here is DFT's, but which sites a saddle joins, and the stability of each point in other directions, rest on that corrected potential.", "left_out": "The energies have no zero-point or thermal part, and no spin–orbit coupling. The cell is neutral, and the surface has no defects but those named."}, "known_errors": ["Against 87 measured barriers on flat faces, mostly of metals, r²SCAN+rVV10's median error is 26% (0.08 eV), more often too high than too low, which misses our mark of 20%. Between cases that share an adatom or a substrate and differ by over 0.1 eV, it has the right order in 169 of 186 pairs, with a mean error of 47% of the mean difference. The measurements have errors too, and those of different laboratories sometimes differ severalfold. On the 67 that all three have, the median errors are 25% in r²SCAN+rVV10, 26% in PBEsol and 19% in RPBE.", "Against 26 measured adsorption energies of metal atoms, nearly all on metals, r²SCAN+rVV10's median error is 26% (0.53 eV; always guessing the measured median gives 15%), and it binds too strongly in 21. That misses our mark of 10%.", "A harder search from other starts, begun on another potential, was made for 24 random cases of this sort. It changed none of 31 barriers by over 0.03 eV, and 2 more had a value in only one of the searches. Rearranged structures are only met by chance, and it met one over 0.1 eV below the usual search's lowest in 1 of those cases. In one its lowest site was 1.6 eV (20%) higher.", "In 15 random cases on flat metals, two more layers with a finer k-mesh and more vacuum changed barriers by a mean of 0.01 eV (2% of their mean size) and at most 0.03 eV, and adsorption energies by a mean of 0.04 eV (1% or less of their mean size) and at most 0.14 eV. In 1 case the larger cell gave no barrier. In one more the two cells' lowest sites were unlike structures, 2.8 eV apart.", "In 11 random cases on flat metals, a wider cell changed barriers by a mean of 0.01 eV (3% of their mean size) and at most 0.07 eV, and adsorption energies by a mean of 0.04 eV (1% of their mean size) and at most 0.11 eV. In one more the two cells' lowest sites were unlike structures, 1.1 eV apart."], "meanings": "An adsorption energy is from the clean slab and the free atom, and is negative where the atom binds. A barrier for hopping is the highest saddle on the lowest route that was found from the adatom's lowest site to a copy of it, less that site's energy. A structure counts as rearranged, and not as a site, if an atom of the slab has left its place, or if the adatom lies over 2 Å below where it would touch the slab from above (by covalent radii). In an exchange the adatom takes a surface atom's place, and that atom becomes the adatom. Its barrier also counts from the lowest site.", "energies_eV": {"barrier for hopping, in the easiest direction": {"r²SCAN+rVV10": 0.053, "PBEsol": 0.057, "RPBE": 0.036}, "barrier for exchange with a surface atom": {"r²SCAN+rVV10": 0.633, "PBEsol": 0.787, "RPBE": 0.304}, "adsorption energy": {"r²SCAN+rVV10": -2.214, "PBEsol": -2.194, "RPBE": -1.529}}, "agreement_between_methods": ["The barrier for hopping spans 0.021 eV among these 3 methods, or 43% of their mean size.", "The adsorption energy spans 0.685 eV among these 3 methods, or 35% of their mean size.", "Of the easiest hop and exchange, the easiest hop is lower in r²SCAN+rVV10, PBEsol and RPBE.", "They agree on the sign of each energy that more than one of them gives."], "rates_per_second": {"about": "At 25, 100, 250 and 400 °C, for crossing one copy of that saddle from the site that its barrier counts from, by transition-state theory with no tunnelling or recrossing. Every method takes r²SCAN+rVV10's prefactors, which treat the adatom alone, on a held slab, as a quantum harmonic oscillator. The prefactors haven't been checked against measurements, and an error of 0.1 eV in a barrier changes a rate 49-fold at 25 °C and 5.6-fold at 400 °C.", "hopping, in the easiest direction": {"prefactor": "3.0e12, 3.0e12, 3.0e12, 3.0e12 (from vibrations of 4.2, 4.3 and 7.7 THz at the site, and 6.0 and 7.8 THz across the saddle)", "note": "The barrier is under 3 kT from 25 °C in r²SCAN+rVV10, PBEsol and RPBE. The motion is then no longer by separate hops, and the rate is only a scale.", "r²SCAN+rVV10": "3.8e11, 5.7e11, 9.2e11, 1.2e12", "PBEsol": "3.2e11, 5.1e11, 8.4e11, 1.1e12", "RPBE": "7.3e11, 9.7e11, 1.3e12, 1.6e12", "fastest_over_slowest": "2.3, 1.9, 1.6, 1.4"}, "exchange with a surface atom": {"prefactor": "3.0e12, 3.0e12, 3.0e12, 3.0e12 (assumed to be that for hopping in the easiest direction, so these rates may be tenfold off or more)", "r²SCAN+rVV10": "5.9e1, 8.4e3, 2.4e6, 5.4e7", "PBEsol": "1.5e-1, 7.0e1, 7.8e4, 3.8e6", "RPBE": "2.2e7, 2.3e8, 3.5e9, 1.6e10", "fastest_over_slowest": "1.5e8, 3.3e6, 4.5e4, 4.1e3"}}, "routes_in_r²SCAN+rVV10": {"barrier for hopping, in the easiest direction": "Routes of this height span the whole plane. On the corrected potential one of them has 2 moves, of 1.7 and 1.7 Å, and advances by (1.4, -2.5) Å.", "barrier for exchange with a surface atom": "On the corrected potential the Au atom that is pushed out ends 3.4 Å from where the adatom was."}, "sites_and_saddles_in_r²SCAN+rVV10": {"lowest site": {"place": "an hcp hollow (above an atom of the second layer)", "nearest_neighbours_A": "3 Au at 2.60", "height_over_the_clean_slab's_outermost_atom_A": 1.92, "most_displaced_atom_of_the_slab": "Au, by 0.09 Å", "adatom's_Bader_charge_e": 1.31, "adatom's_Hirshfeld_moment_muB": 0.0, "change_in_the_work_function_eV": -0.91, "atoms_around_the_adatom_A": "Mg 0.00 0.00 0.00; Au -0.01 -1.75 -1.92; Au 1.52 0.89 -1.92; Au -1.53 0.89 -1.91; Au 2.89 -1.67 -1.91; Au -2.91 -1.67 -1.91; Au -0.01 3.36 -1.91"}, "saddle of the hop": {"energy_over_the_lowest_site_eV": 0.053, "place": "a bridge", "nearest_neighbours_A": "1 Au at 2.53, 1 Au at 2.54, 1 Au at 2.95, 1 Au at 3.02", "height_over_the_clean_slab's_outermost_atom_A": 1.88, "most_displaced_atom_of_the_slab": "Au, by 0.20 Å", "adatom's_Bader_charge_e": 1.33, "adatom's_Hirshfeld_moment_muB": 0.0, "change_in_the_work_function_eV": -0.89, "adatom's_rough_share_of_the_motion_along_the_path": 0.94, "atoms_around_the_adatom_A": "Mg 0.00 0.00 0.00; Au -0.85 -1.41 -1.93; Au 0.79 1.44 -1.93; Au 2.04 -1.18 -1.76; Au -2.11 1.22 -1.77; Au 0.70 -3.79 -1.89; Au 3.63 1.29 -1.89; Au -0.77 3.83 -1.89; Au -3.70 -1.24 -1.89"}, "saddle of the exchange": {"energy_over_the_lowest_site_eV": 0.633, "nearest_neighbours_A": "1 Au at 2.46, 2 Au at 2.57", "height_over_the_clean_slab's_outermost_atom_A": 1.67, "most_displaced_atom_of_the_slab": "Au, by 1.74 Å, with its neighbours 1 Mg at 2.46, 2 Au at 2.67 Å", "adatom's_Bader_charge_e": 1.48, "adatom's_Hirshfeld_moment_muB": 0.0, "change_in_the_work_function_eV": -0.55, "adatom's_rough_share_of_the_motion_along_the_path": 0.34, "atoms_around_the_adatom_A": "Mg 0.00 0.00 0.00; Au 0.01 -2.45 -0.26; Au 1.49 1.20 -1.71; Au -1.49 1.20 -1.71; Au 2.67 -1.40 -1.59; Au -2.68 -1.40 -1.59; Au 0.00 0.21 -4.01; Au 0.00 3.66 -1.68"}, "end of the exchange": {"nearest_neighbours_A": "1 Au at 2.62, 2 Au at 2.82, 1 Au at 2.88, 2 Au at 2.91, 2 Au at 2.92, 2 Au at 3.06", "height_over_the_clean_slab's_outermost_atom_A": 0.05, "most_displaced_atom_of_the_slab": "Au, by 2.61 Å, with its neighbours 1 Mg at 2.62, 2 Au at 2.68 Å", "place": "in the place of the atom that it pushed out", "adatom's_Bader_charge_e": 1.64, "adatom's_Hirshfeld_moment_muB": 0.0, "change_in_the_work_function_eV": -0.25, "atoms_around_the_adatom_A": "Mg 0.00 0.00 0.00; Au 0.00 -1.78 1.92; Au 1.45 2.42 -0.06; Au -1.45 2.42 -0.06; Au 0.00 1.58 -2.41; Au 2.91 -0.04 -0.08; Au -2.91 -0.04 -0.08; Au -1.42 -0.89 -2.39; Au 1.42 -0.89 -2.39; Au 1.57 -2.63 -0.08; Au -1.57 -2.63 -0.07; Au 2.90 1.61 -2.45; Au -2.90 1.61 -2.45; Au 0.00 -3.40 -2.42"}, "other site 1": {"energy_over_the_lowest_site_eV": 0.004, "place": "an fcc hollow (above no atom of the second layer)", "nearest_neighbours_A": "3 Au at 2.60", "height_over_the_clean_slab's_outermost_atom_A": 1.94, "most_displaced_atom_of_the_slab": "Au, by 0.08 Å", "adatom's_Bader_charge_e": 1.31, "adatom's_Hirshfeld_moment_muB": 0.0, "change_in_the_work_function_eV": -0.91, "atoms_around_the_adatom_A": "Mg 0.00 0.00 0.00; Au 0.00 1.75 -1.92; Au -1.51 -0.88 -1.92; Au 1.52 -0.88 -1.92; Au -2.89 1.67 -1.93; Au 2.90 1.67 -1.93; Au 0.00 -3.35 -1.93"}}, "clean_surface": {"work_function_eV": {"r²SCAN+rVV10": 5.18, "PBEsol": 5.23, "RPBE": 4.95}, "top_layer's_d_band_centre_from_the_Fermi_level_eV": {"r²SCAN+rVV10": {"Au": -3.71}}}, "free_atom": {"moment_muB": {"r²SCAN+rVV10": 0.0, "PBEsol": 0.0, "RPBE": 0.0}}, "run_times": ["r²SCAN+rVV10 relaxation of a bulk metal in the DFT code (1 atoms): 8 s on 8 vCPUs (AMD EPYC).", "r²SCAN+rVV10 relaxation of a clean slab (64 atoms): 400 s on 16 vCPUs (AMD EPYC).", "search for sites and paths on the learned potential PET-MAD-S v1.6.0 (65 atoms): 185 s on 8 vCPUs (Intel Xeon).", "r²SCAN+rVV10 single points that steer the search in the DFT code, 4 runs (65 atoms): 13 to 24 s each on one H100.", "search for sites and paths on the learned potential PET-MAD-S v1.6.0, corrected to the DFT points so far, 4 runs (65 atoms): 80 to 220 s each on 8 vCPUs (AMD EPYC, Intel Xeon).", "r²SCAN+rVV10 points that settle a minimum, and its search for lower states, in the DFT code, 3 runs (65 atoms): 35 to 50 s each on one H100.", "r²SCAN+rVV10 points that settle a saddle, and its search for lower states, in the DFT code, 3 runs (65 atoms): 53 to 57 s each on one H100.", "r²SCAN+rVV10 single point of a clean slab, with the search for lower states, in the DFT code (64 atoms): 299 s on 16 vCPUs (AMD EPYC).", "r²SCAN+rVV10 states of a free atom in the DFT code (1 atoms): 36 s on 8 vCPUs (AMD EPYC).", "r²SCAN+rVV10 single points for the adatom's vibrations in the DFT code, 2 runs (65 atoms): 23 to 30 s each on one H100.", "PBEsol relaxation of a bulk metal in the DFT code (1 atoms): 7 s on 8 vCPUs (AMD EPYC).", "PBEsol relaxation of a clean slab, 2 runs (64 atoms): 18 to 185 s each on 16 vCPUs (AMD EPYC).", "PBEsol single point of a clean slab, with the search for lower states, in the DFT code (64 atoms): 193 s on 16 vCPUs (AMD EPYC).", "PBEsol states of a free atom in the DFT code (1 atoms): 6 s on 8 vCPUs (AMD EPYC).", "PBEsol points that settle a minimum, and its search for lower states, in the DFT code, 2 runs (65 atoms): 27 to 29 s each on one H100.", "PBEsol points that settle a saddle, and its search for lower states, in the DFT code, 2 runs (65 atoms): 38 to 43 s each on one H100.", "RPBE relaxation of a bulk metal in the DFT code (1 atoms): 7 s on 8 vCPUs (AMD EPYC).", "RPBE relaxation of a clean slab, 2 runs (64 atoms): 19 to 195 s each on 16 vCPUs (AMD EPYC).", "RPBE single point of a clean slab, with the search for lower states, in the DFT code (64 atoms): 187 s on 16 vCPUs (AMD EPYC).", "RPBE states of a free atom in the DFT code (1 atoms): 7 s on 8 vCPUs (AMD EPYC).", "RPBE points that settle a minimum, and its search for lower states, in the DFT code, 2 runs (65 atoms): 30 to 38 s each on one H100.", "RPBE points that settle a saddle, and its search for lower states, in the DFT code, 2 runs (65 atoms): 36 to 43 s each on one H100."]}